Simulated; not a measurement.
{"fragment": "CH3C(C)CC(CH)CH3", "formula": "C7H7", "face": "Ru(10-11)", "about": "Part of a network of reactions for the thermal atomic layer deposition of Ru on itself. The slab was cut from the crystal at rev-vdW-DF2's lattice (a = 2.711, c = 4.276 Å), and is 6.5 Å thick, with its lowest 50% of atoms held. In rev-vdW-DF2 its surface energy is 10% above that of the lowest face that was tried, (0001). In rev-vdW-DF2's tests of this slab with Cl, CO and an adatom, a finer k-mesh than the energies' moved an energy of adsorption by up to 0.02 eV (1.0%), a wider cell (where the site was the same) by 0.008 eV (0.4%), and more held layers by 0.09 eV (4.8%), where the percentages are of those energies' mean size.", "method": "Plane-wave PAW DFT. rev-vdW-DF2 made the structures and vibrations, from starts that learned potentials proposed, and r²SCAN+rVV10, optB88-vdW and RPBE are single points on those structures. optB88-vdW is close kin to rev-vdW-DF2, so their agreement shows little, and RPBE has no dispersion, so it binds large fragments too weakly. A star marks what is adsorbed. Each fragment is alone in its cell on a clean face, where a film that grows is crowded and rough. Energies are electronic, with no zero-point energy unless they say so. The slab is Ru56, with its lowest 28 atoms held, in a cell of 0.93 nm² by 25 Å, with a dipole correction. Its k-mesh is 2×2 shifted for structures and 3×3 for energies, which are extrapolated from a Gaussian smearing of 0.2 eV. Each energy had a search for lower electronic states. rev-vdW-DF2's also tested for a magnet, and the other methods have spin only where it found one. Free molecules and solids were relaxed in rev-vdW-DF2 too, in cells and meshes of their own, and each method has one cutoff for them and the slab. Atoms count as bonded within 1.22 times the sum of their covalent radii plus 0.1 Å, and hollows of different stacking aren't told apart. Wavenumbers are with the slab held still, so by the reduced mass the stretch of a bond to one of its atoms is too low, by up to about half where that atom is much the lighter.", "search": "The learned potential PET-MAD relaxed 112 starts, which were made by docking it at random sites. It then tried 96 changes to the lowest. Another learned potential relaxed 144 more starts. DFT relaxed 4 of the proposed structures.", "known_errors": ["Against 9 binding energies of H, O and small molecules on Ru, Rh and Ir, derived from measurements, the mean absolute error was 0.33 eV (29% of the mean size) in rev-vdW-DF2, 0.49 (43%) in r²SCAN+rVV10, 0.33 (29%) in optB88-vdW and 0.29 (25%) in RPBE. In rev-vdW-DF2, all of them were too strong. RPBE's error is mostly that of NH₃ and two alkanes, which it binds too weakly or not at all. In rev-vdW-DF2, 7 differences between them of over 0.2 eV (0.61 on average) were 25% off, and 100% had the right sign. So rev-vdW-DF2 missed our pass mark (0.2 eV and 25%, with differences under 50% off and 85% right in sign). Trends between faces are barely tested. No measured case had a halogen, a precursor or a large ligand, or was on Mo or a compound.", "A random 75 early fragments were searched again, about three times as hard and from another seed. In rev-vdW-DF2 that found a state over 0.1 eV lower (3% of a mean formation energy) in 6 of them, by at most 0.8 eV. The larger ones among them had had about 50 to 65 starts on PET-MAD, where later ones have 112."], "first_starts_that_became_something_else_on_PET-MAD": {"cyclo[C(C(C)(CH3))C(CH3)CH]*": 6, "cyclo[C(CH3)CC(CH3)CCH]*": 5, "CH3C(C)CC(C)CH3* + H*": 3, "CH3C(CH)C(C)CCH3*": 2, "others": 3}, "formation_energy_eV": {"reaction": "7 CH4(g) → CH3C(C)CC(CH)CH3* + 10.5 H2(g)", "rev-vdW-DF2": 4.75, "r²SCAN+rVV10": 5.35, "optB88-vdW": 4.96, "RPBE": 7.23, "range": "2.48 eV, 45% of their mean size (0.60 eV without RPBE)", "signs": "agree"}, "in_rev-vdW-DF2": {"bonded": "C to 4 Ru; C to 1 Ru (×2); C to 2 Ru (×2)", "bonds_to_the_slab_Å": {"C1–Ru(s)": [2.06, 2.08, 2.15, 2.28], "C2–Ru(s)": [2.28], "C7–Ru(s)": [2.09, 2.22], "C8–Ru(s)": [2.26], "C9–Ru(s)": [2.04, 2.21]}, "own_bonds_Å": {"C1–C2": 1.45, "C2–C3": 1.5, "C2–C7": 1.45, "C7–C8": 1.43, "C8–C9": 1.43, "C8–C11": 1.51}, "bader_charge_e": -1.1, "bader_charges_e": {"C1": -0.56, "C2": -0.04, "C3": 0.03, "C7": -0.27, "C8": -0.05, "C9": -0.34, "C11": 0.03}, "work_function_eV": {"clean": 5.2, "with_it": 4.33}, "d_band_centre_of_the_bonded_atoms_when_clean_eV": -1.38, "largest_move_of_a_slab_atom_Å": 0.16, "wavenumbers_cm-1": "88 110 113 134 188 239 260 271 296 338 366 413 448 477 553 593 637 771 797 894 964 984 989 999 1086 1218 1250 1296 1342 1351 1391 1412 1420 1429 1443 2923 2928 2941 2989 3007 3015 3033", "poses_and_their_eV_above_it_on_the_structures_mesh": [["C to 4 Ru; C to 1 Ru (×2); C to 2 Ru (×2)", 0.0], ["C to 3 Ru; C to 1 Ru (×2); C to 2 Ru (×2)", 0.08], ["C to 4 Ru; C to 1 Ru (×2); C to 2 Ru (×2)", 0.1], ["C to 4 Ru; C to 1 Ru (×2); C to 2 Ru (×2)", 0.24]], "structure_Å": "C1 0.00 0.00 0.84; C2 1.01 -0.34 1.82; C3 0.76 -1.19 3.03; H4 -0.18 -1.74 2.90; H5 1.56 -1.93 3.19; H6 0.67 -0.56 3.93; C7 2.11 0.56 1.55; C8 3.36 0.77 2.21; C9 4.29 1.62 1.51; H10 5.28 1.72 1.98; C11 3.75 0.10 3.50; H12 4.82 0.22 3.69; H13 3.20 0.54 4.35; H14 3.53 -0.98 3.49; Ru(s) 1.43 1.41 -0.24; Ru(s) 1.34 -1.30 -0.22; Ru(s) -1.34 -1.34 0.02; Ru(s) -1.27 1.44 0.03; Ru(s) 3.70 0.02 0.10; Ru(s) 3.61 2.89 0.07"}, "run_times": ["a search for a fragment's poses with the learned potential PET-MAD (70 atoms): 523 s on 16 vCPUs (Intel Xeon).", "relaxations with a learned potential, and not DFT (70 atoms): 34 s on one shared H100.", "rev-vdW-DF2 relaxation of a slab, 5 runs (56 to 70 atoms): 27 to 323 s each on 16 vCPUs (AMD EPYC, Intel Xeon).", "rev-vdW-DF2 single point on a slab, with a search for lower electronic states, 4 runs (56 to 70 atoms): 19 to 386 s each on 16 vCPUs (AMD EPYC, Intel Xeon).", "r²SCAN+rVV10 single point on a slab, with a search for lower electronic states, 2 runs (56 to 70 atoms): 107 to 180 s each on 16 vCPUs (AMD EPYC).", "optB88-vdW single point on a slab, with a search for lower electronic states, 2 runs (56 to 70 atoms): 68 to 100 s each on 16 vCPUs (Intel Xeon).", "RPBE single point on a slab, with a search for lower electronic states, 2 runs (56 to 70 atoms): 29 to 30 s each on 16 vCPUs (AMD EPYC).", "rev-vdW-DF2 force constants of an adsorbate by finite differences in the DFT code, 3 runs (70 atoms): 222 to 708 s each on 16 vCPUs (AMD EPYC, Intel Xeon)."]}